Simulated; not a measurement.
{"step": "PO* → O* + P*", "face": "Al₃Sc(111)", "about": "Part of a survey of atoms and small clusters of C, B, Si and P, some with N or O, which a precursor or co-reactant might leave in the thermal atomic layer deposition of Al3Sc on itself. The slab was cut from the crystal at rev-vdW-DF2's lattice (a = 4.094 Å), and is 7.3 Å thick, with its lowest 50% of atoms held and Al and Sc outermost. In rev-vdW-DF2 it had the lowest surface energy of 9 endings of 5 low-index faces that aren't polar, each in its smallest cell, at chemical potentials midway between those of the film's equilibria with its two neighbouring solids. In rev-vdW-DF2's tests of this slab with Cl, CO and an adatom, a finer k-mesh than the energies' moved an energy of adsorption by up to 0.03 eV (2.3%), a wider cell (where the site was the same) by 0.04 eV (2.8%), and more held layers by 0.11 eV (7.6%), where the percentages are of those energies' mean size.", "method": "Plane-wave PAW DFT in our DFT code. rev-vdW-DF2 made the structures and vibrations, from starts that learned potentials proposed, and r²SCAN+rVV10, optB88-vdW and RPBE are single points on those structures. optB88-vdW is close kin to rev-vdW-DF2, so their agreement shows little, and RPBE has no dispersion, so it binds large fragments too weakly. A star marks what is adsorbed. Each fragment is alone in its cell on a clean face, where a film that grows is crowded and rough. Energies are electronic, with no zero-point energy unless they say so. The slab is Al48Sc16, with its lowest 32 atoms held, in a cell of 1.16 nm² by 22.5 Å, with a dipole correction. Its k-mesh is 2×2 shifted for structures and 3×3 shifted for energies, which are extrapolated from a Gaussian smearing of 0.2 eV. Each energy had a search for lower electronic states. rev-vdW-DF2's also tested for a magnet, and the other methods have spin only where it found one. Wavenumbers are with the slab held still, so by the reduced mass the stretch of a bond to one of its atoms is too low, by up to about half where that atom is much the lighter. Reactants and products are each at their lowest found, and apart, from runs that aren't among those timed here. Atoms count as bonded within 1.22 times the sum of their covalent radii plus 0.1 Å, and hollows of different stacking aren't told apart.", "search": "The learned potential PET-MAD began 18 scans and 40 guesses with the bonds half made, and refined the lowest, which it also tried at 24 other places. Another learned potential climbed from 32 copies of the lowest tops. DFT tried 4 of the lowest paths, and a lower one may exist. Moves between sites and conformers are taken to be faster than the step. One calculator jumped between all these structures, which is the likely cause of any warning on its trajectory's energy.", "known_errors": ["Against 15 barriers of small molecules on Ru, Rh, Ir and NiAl, derived from measurements (three are those of functionals that match molecular beams, one of them RPBE), the mean absolute error was 0.41 eV (46% of the mean size) in rev-vdW-DF2, 0.50 (55%) in r²SCAN+rVV10, 0.35 (39%) in optB88-vdW and 0.16 (18%) in RPBE. On average rev-vdW-DF2 put the 7 from the gas 0.56 eV (77%) too low, the 5 splittings on the surface 0.29 eV (31%) too low and the 3 recombinations 0.28 eV (22%) too high. In rev-vdW-DF2, 29 differences between them of over 0.2 eV (0.87 on average) were 58% off, and 86% had the right sign. So rev-vdW-DF2 missed our pass mark (0.2 eV and 25%, with differences under 50% off and 85% right in sign). RPBE met it. Trends between faces are barely tested. No measured case had a halogen, a precursor or a large ligand, or was on Mo or a silicide.", "No measured case had B, Si, P, a bare cluster or a C–C scission, and the error in an energy of formation grows with each atom.", "A random 162 steps were searched again on PET-MAD alone, about three times as hard and from another seed. In rev-vdW-DF2 its top was over 0.1 eV lower (about 14% of a typical barrier) in 24, and that much higher in 11. Only 10 of the lower ones were converged saddles that lead to the products, and those were at most 0.5 eV lower.", "As a test of the program alone, VASP made r²SCAN+rVV10 single points on the same structures for 1099 steps of smaller fragments without spin. Its barriers differed from our DFT code's by a mean 0.004 eV (0.6% of their mean size), and by at most 0.03."], "outcome": "The top is a saddle that was converged on DFT's forces, with a negative curvature along its mode. DFT relaxations from its two sides gave the structures before and after it. Those could stop at 0.05 eV/Å, so either may be a shelf and no true minimum.", "top_above_the_reactants_eV": {"rev-vdW-DF2": 0.26, "r²SCAN+rVV10": 0.31, "optB88-vdW": 0.24, "RPBE": 0.33, "range": "0.09 eV, 32% of their mean size (0.07 eV without RPBE)"}, "reaction_energy_eV": {"rev-vdW-DF2": -2.03, "r²SCAN+rVV10": -2.39, "optB88-vdW": -2.11, "RPBE": -1.98, "range": "0.41 eV, 19% of their mean size (0.36 eV without RPBE)", "signs": "agree"}, "rates": {"about": "By transition-state theory, at kT/h over the highest in free energy of the top and the two sides, with no tunnelling, diffusion or count of equivalent paths. Where two fragments meet, a constant is per site, and is to be multiplied by both coverages. The adsorbate's atoms vibrate harmonically on a rigid slab, with imaginary modes and those under 50 cm⁻¹ raised to that, which understates the entropy of what is loosely bound.", "°C": [200, 300, 400], "forward": {"rev-vdW-DF2_zero_point_change_to_the_top_eV": -0.03, "rev-vdW-DF2_prefactor_over_the_top_at_300_°C_per_s": "9.1e+12", "log10_rate_constant_per_s": {"rev-vdW-DF2": [10.4, 10.9, 11.3], "r²SCAN+rVV10": [9.9, 10.5, 10.9], "optB88-vdW": [10.7, 11.1, 11.4], "RPBE": [9.7, 10.3, 10.8], "range": [1.0, 0.8, 0.6], "range_without_RPBE": [0.8, 0.6, 0.5]}}, "backward": {"rev-vdW-DF2_zero_point_change_to_the_top_eV": -0.04, "rev-vdW-DF2_prefactor_over_the_top_at_300_°C_per_s": "1.6e+13", "log10_rate_constant_per_s": {"rev-vdW-DF2": [-10.8, -6.6, -3.6], "r²SCAN+rVV10": [-15.2, -10.2, -6.7], "optB88-vdW": [-11.5, -7.1, -4.1], "RPBE": [-11.1, -6.8, -3.8], "range": [4.4, 3.6, 3.1], "range_without_RPBE": [4.4, 3.6, 3.1]}}}, "in_rev-vdW-DF2": {"apart": {"PO*": "O to 1 Al and 1 Sc; P to 2 Al and 1 Sc", "O*": "O to 2 Al and 1 Sc", "P*": "P to 3 Al and 1 Sc"}, "along_the_path": {"before": {"eV_against_the_top_on_the_structures_mesh": -0.01, "parting_O1–P2_Å": 1.87, "bonded": "O to 2 Al and 1 Sc; P to 2 Al and 1 Sc"}, "top": {"eV_against_the_top_on_the_structures_mesh": 0.0, "parting_O1–P2_Å": 1.96, "bonded": "O to 2 Al and 1 Sc; P to 2 Al and 1 Sc"}, "after": {"eV_against_the_top_on_the_structures_mesh": -2.1, "parting_O1–P2_Å": 3.58, "bonded": "O to 2 Al and 1 Sc; P to 3 Al and 1 Sc"}}, "at_the_top": {"bonds_to_the_slab_Å": {"O1–Al(s)": [1.89, 1.94], "O1–Sc(s)": [2.16], "P2–Al(s)": [2.46, 2.57], "P2–Sc(s)": [2.58]}, "own_bonds_Å": {"O1–P2": 1.96}, "bader_charge_e": -2.25, "bader_charges_e": {"O1": -1.57, "P2": -0.68}, "work_function_eV": {"clean": 4.43, "with_it": 4.58}, "d_band_centre_of_the_bonded_atoms_when_clean_eV": 1.95, "largest_move_of_a_slab_atom_Å": 0.19, "wavenumbers_cm-1": "20 109 209 288 322 369", "structure_Å": "O1 0.00 0.00 0.94; P2 -1.64 0.64 1.80; Sc(s) -1.56 -1.02 -0.17; Al(s) 1.35 -1.06 0.03; Al(s) -0.03 1.69 0.09; Al(s) -2.96 1.58 -0.04"}}, "doubts": ["Some of these results are doubtful; see the notes after them."], "notes_on_the_results": {"doubts": ["On a rigid slab the saddle has no imaginary mode, so its lowest one is left out of the rates."]}, "run_times": ["a search for a fragment's poses with the learned potential PET-MAD (66 atoms): 191 s on 16 vCPUs (Intel Xeon).", "a search for a step's saddles with the learned potential PET-MAD (66 atoms): 668 s on 16 vCPUs (Intel Xeon).", "rev-vdW-DF2 search for a saddle and its ends in our DFT code, with the learned potential PET-MAD choosing the steps, 2 runs (66 atoms): 367 to 1,312 s each on 16 vCPUs (Intel Xeon).", "rev-vdW-DF2 relaxation of a slab in our DFT code (64 atoms): 17 s on 16 vCPUs (AMD EPYC).", "rev-vdW-DF2 single point on a slab in our DFT code, with a search for lower electronic states, 3 runs (64 to 66 atoms): 12 to 286 s each on 16 vCPUs (AMD EPYC, Intel Xeon).", "r²SCAN+rVV10 single point on a slab in our DFT code, with a search for lower electronic states, 2 runs (64 to 66 atoms): 69 to 168 s each on 16 vCPUs (AMD EPYC, Intel Xeon).", "optB88-vdW single point on a slab in our DFT code, with a search for lower electronic states, 2 runs (64 to 66 atoms): 20 to 29 s each on 16 vCPUs (AMD EPYC).", "RPBE single point on a slab in our DFT code, with a search for lower electronic states, 2 runs (64 to 66 atoms): 22 to 25 s each on 16 vCPUs (AMD EPYC).", "searches for saddles and their ends with a learned potential, and not DFT (66 atoms): 40 s on one shared H100.", "rev-vdW-DF2 force constants of an adsorbate by finite differences in our DFT code (66 atoms): 260 s on 16 vCPUs (Intel Xeon)."]}